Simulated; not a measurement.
{"formula": "Ac3O4At", "space_group": "P4/mmm", "property": "effective masses", "method": {"name": "r²SCAN without spin–orbit coupling or phonons, as the bare bands' conductivity masses, averaged over each edge's carriers at 300 K", "program": "The DFT code and BoltzTraP2 26.3.1", "known_error": "Without spin–orbit coupling, masses in compounds of Tl, Pb, Bi, Po or At can be far off, and in our tests on two lead chalcogenides were about four times the measured ones or more."}, "notes": ["A carrier's mass is the harmonic mean over directions.", "The distance to the next band is the least at one k-point, among the states within 0.1 eV of the edge.", "Spin–orbit coupling on its heavy atoms can change the masses markedly.", "Values are capped at 50 mₑ. A heavier mass is only rough, and the interpolation's noise can make it far too light.", "Coordinates of k are in the reciprocal axes of the conventional cell.", "The remaining notes are on the crystal's structure and ground state.", "Nearly all the compounds of At from which the hull is built are copies of like elements' compounds, so a missing competing phase is likelier than usual.", "Spin–orbit coupling, left out unless a result names it, is strong in At. In our r²SCAN tests it raised four astatides' formation energies by 0.2 eV per At atom, lowered KAtF₄'s by as much, and narrowed the astatides' gaps by up to 0.9 eV.", "The gap in r²SCAN is typically 20 to 30% too narrow, by our tests.", "With spin–orbit coupling a gap in r²SCAN is usually too narrow, so it needn't be nearer the real one than the gap without."], "structure": {"cell": {"a": 4.289, "c": 10.311}, "sites": [["Ac", "1a", 0, 0, 0], ["Ac", "2h", 0.5, 0.5, 0.2523], ["O", "4i", 0, 0.5, 0.1491], ["At", "1b", 0, 0, 0.5]], "relaxed_in": "r²SCAN", "starting_structure": "a guess, made by putting other elements into another crystal's structure, with its cell estimated from like compounds, by learned potentials and a fit to DFT's volumes"}, "values": {"electron_mass_mₑ": 0.29, "electron_masses_by_direction_mₑ": {"in the ab plane": 0.22, "along c": 0.95}, "electron_density_of_states_mass_mₑ": 0.34, "effective_density_of_conduction_states_at_300_K_per_cm3": 5e+18, "conduction_bottom_at": "Γ", "distance_to_the_next_conduction_band_eV": 1.52, "hole_mass_mₑ": 2.2, "hole_masses_by_direction_mₑ": {"in the ab plane": 1.5, "along c": "over 50"}, "hole_density_of_states_mass_mₑ": 8.8, "effective_density_of_valence_states_at_300_K_per_cm3": 6.5e+20, "valence_top_at": "near k = (0.31, 0.31, 0.25)", "distance_to_the_next_valence_band_eV": 0.0}, "ground_state": {"method": "r²SCAN", "program": "dft", "energy_above_hull_meV_per_atom": 0, "magnetic_order": "none"}, "notes_on_the_results": {"notes": ["Holes, whose edge lies at a point near k = (0.31, 0.31, 0.25): 1.47 mₑ in the ab plane and over 170 along c, with a harmonic mean of 2.20. Their density-of-states mass, with all bands and valleys, is 8.79 mₑ. At the edge's own wavevector, the next band lies 0.09 eV lower. Among the states within 0.1 eV of the edge, that vertical distance falls to zero."]}, "run_times": {"this_property": ["r²SCAN single point with band energies, 3 runs (8 atoms, 64 k-points): from 9 s (bands at 40 k-points) to 17 s (bands at 94 k-points) on 4 vCPUs (Intel Xeon), summing to 35 s.", "r²SCAN single point with band energies, 4 runs (8 atoms, 64 k-points): from 5 s (bands at 207 k-points) to 24 s (bands at 320 k-points) on 16 vCPUs, summing to 57 s.", "BoltzTraP2, band interpolation and Boltzmann transport (8 atoms, 7 bands, 555 irreducible k-points): 16 s on 4 vCPUs (Intel Xeon).", "Together these used 19 vCPU-minutes."]}}